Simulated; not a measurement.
{"formula": "RbDy2Ag3Te5", "space_group": "Cmcm", "property": "effective masses", "method": {"name": "r²SCAN+rVV10 without spin–orbit coupling or phonons, as the bare bands' conductivity masses, averaged over each edge's carriers at 300 K", "program": "Our DFT code and BoltzTraP2 26.3.1", "known_error": "We have no test with 4f electrons in the core, and in our tests against HSE06 with spin–orbit coupling, r²SCAN's mean masses were 8% off for the electrons of 12 semiconductors and 13% off for the holes of nine, which were mostly too light."}, "notes": ["A carrier's mass is the harmonic mean over directions.", "The distance to the next band is the least at one k-point, among the states within 0.1 eV of the edge.", "Spin–orbit coupling on its heavy atoms can change the masses markedly.", "Real 4f levels, which are left out, can lie within the gap, and then take the place of a band edge.", "Coordinates of k are in the reciprocal axes of the conventional cell.", "The remaining notes are on the crystal's structure and ground state.", "Dy is calculated as trivalent, with its 4f electrons held in the core, so their moment and levels are left out. Its PAW file is pslibrary's, regenerated with an added f projector that was set by agreement with VASP.", "r²SCAN+rVV10 puts Cu's and Ag's filled d levels too high, so such a compound's gap is typically 0.6 to 1.1 eV too narrow, and can close.", "With spin–orbit coupling a gap in r²SCAN+rVV10 is usually too narrow, so it needn't be nearer the real one than the gap without.", "The ground state's values with spin–orbit coupling are our DFT code's without it, plus the changes that VASP finds in r²SCAN, since our DFT code can't add it with our PAW files that hold 4f electrons in the core."], "caution": "The crystal's structure or ground state is in some doubt; see the notes after the results.", "values": {"electron_mass_mₑ": 0.52, "electron_masses_by_direction_mₑ": {"along a": 0.23, "along c": 1.2, "along b": 1.5}, "electron_density_of_states_mass_mₑ": 0.67, "effective_density_of_conduction_states_at_300_K_per_cm3": 1.4e+19, "conduction_bottom_at": "zone-boundary point k = (0, 1, 0)", "distance_to_the_next_conduction_band_eV": 0.0, "hole_mass_mₑ": 0.37, "hole_masses_by_direction_mₑ": {"along a": 0.17, "along c": 0.58, "along b": 1.6}, "hole_density_of_states_mass_mₑ": 0.5, "effective_density_of_valence_states_at_300_K_per_cm3": 8.8e+18, "valence_top_at": "Γ", "distance_to_the_next_valence_band_eV": 0.11}, "structure": {"cell": {"a": 4.519, "b": 15.975, "c": 18.305}, "sites": [["Rb", "4c", 0, 0.0563, 0.25], ["Ag", "4c", 0, 0.3351, 0.25], ["Ag", "8f", 0, 0.416, 0.5296], ["Dy", "8f", 0, 0.1912, 0.5949], ["Te", "4c", 0, 0.7364, 0.25], ["Te", "8f", 0, 0.1754, 0.0724], ["Te", "8f", 0, 0.4388, 0.1232]], "relaxed_in": "r²SCAN+rVV10", "starting_structure": "a measured one from the Crystallography Open Database"}, "ground_state": {"method": "r²SCAN+rVV10", "program": "our DFT code", "energy_above_hull_meV_per_atom": 0, "magnetic_order_without_4f_moments": "none"}, "notes_on_the_results": {"notes": ["The remaining notes are on the crystal's structure and ground state.", "The ground state's band edges weren't searched for again with spin–orbit coupling, so its gap with that may be too wide."]}, "run_times": {"this_property": ["Our DFT code, r²SCAN+rVV10 single point with band energies, 6 runs (22 atoms, 20 k-points): from 20 s (bands at 28 k-points) to 1.8 min (bands at 320 k-points) on 16 vCPUs (AMD EPYC), summing to 6.9 min.", "BoltzTraP2, band interpolation and Boltzmann transport (22 atoms, 8 bands, 639 irreducible k-points): 8 s on 4 vCPUs (Intel Xeon).", "Together these used 1.8 vCPU-hours."]}}